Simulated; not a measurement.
{"formula": "MgAl2Te2Se2", "space_group": "P1", "property": "effective masses", "method": {"name": "r²SCAN+rVV10 without spin–orbit coupling or phonons, as the bare bands' conductivity masses, averaged over each edge's carriers at 300 K", "program": "The DFT code and BoltzTraP2 26.3.1", "known_error": "In our tests against HSE06 with spin–orbit coupling, r²SCAN's mean masses were 8% off for the electrons of 12 semiconductors and 13% off for the holes of nine, which were mostly too light."}, "notes": ["A carrier's mass is the harmonic mean over directions.", "The distance to the next band is the least at one k-point, among the states within 0.1 eV of the edge.", "Spin–orbit coupling on its heavy atoms can change the masses markedly.", "Coordinates of k are in the reciprocal axes of the conventional cell.", "The remaining notes are on the crystal's structure and ground state.", "The gap in r²SCAN+rVV10 is typically 20 to 30% too narrow, by our tests."], "values": {"electron_mass_mₑ": 0.45, "electron_masses_by_direction_mₑ": {"at 6° from [1−10]": 0.37, "at 3° from [110]": 0.38, "at 5° from the normal to the ab plane": 0.78}, "electron_density_of_states_mass_mₑ": 0.62, "effective_density_of_conduction_states_at_300_K_per_cm3": 1.2e+19, "conduction_bottom_at": "near k = (0, 0, 0.06)", "distance_to_the_next_conduction_band_eV": 0.02, "hole_mass_mₑ": 1.2, "hole_masses_by_direction_mₑ": {"at 23° from [01−1]": 0.56, "at 25° from [111]": 2.4, "at 15° from [1−1−1]": 2.8}, "hole_density_of_states_mass_mₑ": 2.8, "effective_density_of_valence_states_at_300_K_per_cm3": 1.2e+20, "valence_top_at": "near k = (−0.05, 0.33, 0.17)", "distance_to_the_next_valence_band_eV": 0.19}, "structure": {"cell": {"a": 5.94, "b": 6.008, "c": 6.936, "alpha": 114.33, "beta": 114.49, "gamma": 90.23}, "sites": [["Mg", "1a", 0, 0, 0], ["Al", "1a", 0.2729, 0.7729, 0.4965], ["Al", "1a", 0.4985, 0.5416, 0.9941], ["Te", "1a", 0.1174, 0.1567, 0.7205], ["Te", "1a", 0.8696, 0.4176, 0.2728], ["Se", "1a", 0.3982, 0.8901, 0.2565], ["Se", "1a", 0.6092, 0.6337, 0.7338]], "relaxed_in": "r²SCAN+rVV10", "starting_structure": "a calculated one from the Open Quantum Materials Database"}, "ground_state": {"method": "r²SCAN+rVV10", "program": "dft", "energy_above_hull_meV_per_atom": 15, "magnetic_order": "none"}, "run_times": {"this_property": ["r²SCAN+rVV10 single point with band energies, 5 runs (7 atoms, 4×4×4 k-mesh): from 12 s (bands at 264 k-points) to 21 s (bands at 320 k-points) on 16 vCPUs (AMD EPYC), summing to 74 s.", "r²SCAN+rVV10 single point with band energies (7 atoms, 4×4×4 k-mesh, bands at 2 k-points): 15 s on 4 vCPUs (AMD EPYC).", "BoltzTraP2, band interpolation and Boltzmann transport (7 atoms, 6 bands, 675 irreducible k-points): 12 s on 4 vCPUs (AMD EPYC).", "Together these used 22 vCPU-minutes."]}}